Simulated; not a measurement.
{"formula": "ScWFe4", "space_group": "F-43m", "property": "magnetocrystalline anisotropy and orbital moments", "method": {"name": "r²SCAN with spin–orbit coupling, by second variation with a local stand-in for r²SCAN's exchange–correlation kernel in the spins' response", "program": "dft", "known_error": "We haven't tested its orbital moments against measurements."}, "notes": ["Orbital moments are means over a site's atoms, within atomic spheres, in second variation, and positive where parallel to the atom's spin.", "The finest k-mesh has 512 points, with 57 empty bands and a smearing of 0.1 eV.", "The remaining notes are on the crystal's structure and ground state.", "r²SCAN puts the magnetic metals Cr, Fe and Co too low in energy beside many of their compounds, so one that has been made can seem unstable, most of all where that element is among its competing phases.", "The magnetic orders were compared without spin–orbit coupling, which is strong on W, and can change which is lowest.", "r²SCAN can give a metal moments that are too large, or that the real one lacks, and can choose the wrong order."], "values": {"anisotropy_constant_MJ_per_m3": null, "spin_magnetisation_T": 1.13, "orbital_moments_μB": {"spins along a": {"Sc": -0.015, "W": 0.091, "Fe": 0.057}}}, "structure": {"cell": {"a": 6.873}, "sites": [["Sc", "4a", 0, 0, 0], ["W", "4c", 0.25, 0.25, 0.25], ["Fe", "16e", 0.6248, 0.6248, 0.6248]], "relaxed_in": "r²SCAN", "starting_structure": "a calculated one from the Alexandria database"}, "ground_state": {"method": "r²SCAN", "program": "dft", "energy_above_hull_meV_per_atom": 155, "magnetic_order": "ferrimagnetic"}, "notes_on_the_results": {"notes": ["Spin–orbit coupling is added to the collinear state by second variation. In r²SCAN the spin moments within atomic spheres are Sc −0.34, W −0.73, Fe 2.43 μB.", "The crystal and its order are cubic, so to second order in the coupling no direction is favoured. The fourth-order constant that is left isn't calculated. In a metal it is usually some hundredths of a MJ/m³, but can be much more where an atom has a large orbital moment."]}, "run_times": {"this_property": ["r²SCAN single point with force-theorem magnetic anisotropy (6 atoms, 8×8×8 k-mesh, spin-polarised): 79 s on 4 vCPUs (Intel Xeon)."]}}